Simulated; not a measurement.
{"formula": "LiGaSe2", "space_group": "Pna2_1", "property": "the gap and the moments in a hybrid functional", "method": {"name": "a hybrid functional, starting from the crystal as relaxed in r²SCAN", "program": "dft", "settings": {"hybrid": "r2SCANh"}, "run_in": "r²SCANh", "as_run": ["The DFT code calculated the crystal as relaxed in r²SCAN, with no atom moved, in r²SCANh, which has 10% exact exchange at every range, with the rest of exchange and correlation from r²SCAN."], "in_general": "Bands and any moments are made self-consistent in the hybrid from the ground state's magnetic order, with atoms held and without spin–orbit coupling. The less a crystal screens, the more exact exchange it needs. In our tests against 125 nonmagnetic solids' measured gaps, HSE06 was mostly nearer where PBE0 gave under 5 eV, which averaged 0.5 too wide. PBE0 was nearer above. Beyond 6.5 eV both fell short. The DFT code gives the levels and the moments, and our own scripts find the band edges among them."}, "notes": ["The DFT code calculated the crystal as relaxed in r²SCAN, with no atom moved, in r²SCANh, which has 10% exact exchange at every range, with the rest of exchange and correlation from r²SCAN."], "structure": {"cell": {"a": 6.878, "b": 8.278, "c": 6.591}, "sites": [["Li", "4a", 0.0875, 0.1218, 0], ["Ga", "4a", 0.0729, 0.626, 0.0032], ["Se", "4a", 0.0662, 0.6184, 0.3704], ["Se", "4a", 0.0937, 0.1346, 0.3871]], "relaxed_in": "r²SCAN", "starting_structure": "a measured one from the Crystallography Open Database"}, "values": {"band_gap_by_r²SCANh_in_eV": 3.29}, "notes_on_the_results": {"notes": ["Band gap (r²SCANh): 3.29 eV, direct, at Γ. r²SCAN's own gap is 2.73 eV, and direct."]}, "run_times": {"this_calculation": ["r²SCANh single point with band energies (16 atoms, 36 k-points, bands at 5 k-points): 72 s on 16 vCPUs (Intel Xeon)."]}}